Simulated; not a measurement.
{"formula": "Y3Ag4Ga2", "space_group": "C2/m", "property": "orbital make-up of the electronic states", "method": {"name": "r²SCAN, with Löwdin's projections of the states", "program": "our DFT code", "known_error": "In our tests on 61 crystals, our DFT code and VASP agreed within 0.05 eV on a centre and 1 point on a share nine times in ten, but another choice of orbitals often changes a share by 10 to 60% of itself, and typically moves a centre by 0.1 eV, or by 0.3 for an early metal's d and 0.7 for a metal's p."}, "notes": ["Our DFT code projects the states on free atoms' orbitals, made orthogonal by Löwdin's method, and our own script averages over energy, so counts and shares are approximate.", "A shell's centre is the mean energy of the middle 80% of its filled states, over all its element's atoms, and its marks are the means around their 10% and 90% points. Its count includes its share of the bonds, so a formally empty shell has one too.", "Energies are from the Fermi level, and states are counted down to −12 eV, or −17 for Y 4d, Ga 4s and Ga 4p. A shell may have gaps between its marks, so its centre is a mean and needn't be a level. Weight in a distant band can pull a mark far out, and the centre too.", "Densities of states are of both spins, and are converged to about 5%, except beside narrow peaks and in dips. Those at the Fermi level are averaged over about 0.1 eV, so beside a steep edge they take in its tail.", "The rest of the states lies in shells that aren't named, such as most elements' outer s, or in no orbital, as between the atoms. Most metals' empty p shells aren't projected on, so their neighbours' counts and shares take in part of that weight.", "The d shell of Y is wide enough to take in part of the neighbours' states, so its weight in the filled states and at the Fermi level can be too high."], "values": {"filled_shells": {"Y 4d": {"electrons_per_atom": 2.0, "centre_eV": -2.15, "lower_mark_eV": -6.0, "upper_mark_eV": -0.2}, "Ag 4d": {"electrons_per_atom": 9.7, "centre_eV": -5.15, "lower_mark_eV": -5.9, "upper_mark_eV": -4.3}, "Ga 4s": {"electrons_per_atom": 1.3, "centre_eV": -6.44, "lower_mark_eV": -7.8, "upper_mark_eV": -2.4}, "Ga 4p": {"electrons_per_atom": 2.7, "centre_eV": -2.06, "lower_mark_eV": -5.3, "upper_mark_eV": -0.3}}, "states_at_the_fermi_level_per_eV_per_atom": 0.58, "mean_states_per_eV_per_atom_in_ranges_from_the_fermi_level": {"−1.5 to 0 eV": 0.55, "−0.3 to 0 eV": 0.65, "0 to 0.3 eV": 0.49, "0 to 1.5 eV": 0.55}, "shares_at_the_fermi_level_percent": {"Y 4d": 49, "Ga 4p": 29, "Ag 4d": 5, "Ga 4s": 1, "the rest": 16}, "states_at_the_fermi_level_per_eV_per_atom_of_its_element": {"Y 4d": 0.85, "Ag 4d": 0.068, "Ga 4s": 0.023, "Ga 4p": 0.75}}, "structure": {"cell": {"a": 10.691, "b": 4.569, "c": 8.72, "beta": 114.84}, "sites": [["Y", "2a", 0, 0, 0], ["Y", "4i", 0.3422, 0, 0.3262], ["Ag", "4i", 0.0762, 0, 0.4028], ["Ag", "4i", 0.2873, 0, 0.9428], ["Ga", "4i", 0.3771, 0, 0.7079]], "relaxed_in": "r²SCAN", "starting_structure": "a calculated one from the Alexandria database"}, "ground_state": {"method": "r²SCAN", "program": "our DFT code", "energy_above_hull_meV_per_atom": 50, "magnetic_order": "none"}, "notes_on_the_results": {"notes": ["Within 1.5 eV of the Fermi level the density of states, per eV and atom and averaged over about 0.1 eV, is highest (0.76) at +0.80 eV. Within 1.5 eV of the Fermi level it is lowest (0.30) at −1.45 eV."]}, "run_times": {"this_property": ["Our DFT code, r²SCAN single point with density of states (9 atoms, 9×9×9 k-mesh, 17×17×17 k-mesh for the density of states): 96 s on 16 vCPUs (AMD EPYC)."]}}